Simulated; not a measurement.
{"subject": "Diffusion of one Zn adatom on bare NiSi(010), in the setting Pnma, whose b is the shortest axis", "series": ["Adatoms on bare NiSi(010), in the setting Pnma, whose b is the shortest axis, in which the adatom changes", "Zn adatoms on bare faces of compounds and semiconductors, in which the substrate changes"], "substrate": "The cell has Ni₄₀Si₄₀ and one adatom, in 10.18 × 11.09 Å at 90°, and is 22.1 Å high. The slab was cut from the bulk crystal, with 5 atomic layers. The lowest 2 are held at the bulk's places. Its lattice constants are r²SCAN+rVV10's. This five-layer slab takes a (1×2) distortion of up to 0.5 Å, which is calculated and not a measured one, and an adsorbate can change it. So a structure in which the slab's atoms have moved far can count some of that gain as binding. The clean slab was relaxed in each semilocal method, also from one random shake, which found nothing lower by over 0.02 eV.", "method": {"r²SCAN+rVV10": "Plane-wave PAW in the DFT code, with a cutoff of 510 eV (the middle of a smooth one), 3 × 3 k-points centred on Γ, Gaussian smearing of 0.15 eV extrapolated to zero, and a dipole correction. Sites and saddles were run without spin, unless a test of each found a lower magnetic state. Each site and saddle is converged to 0.03 eV/Å on DFT's own forces, and each saddle's DFT curvature along its path is negative or nearly zero, unless a doubt says otherwise. Forces had an SCF tolerance of 1e-6 eV an atom, which is looser than the default. Each energy had the default, and the program's search for lower electronic states.", "rev-vdW-DF2": "Converged in the same way in the same cell, with a cutoff of 420 eV. Its points began at r²SCAN+rVV10's, and it had no search of its own for other sites or paths.", "RPBE": "Converged in the same way in the same cell, with a cutoff of 420 eV. Its points began at r²SCAN+rVV10's, and it had no search of its own for other sites or paths.", "search": "The learned potential PET-OMat-S v1.0.0 and then PET-MAD-S v1.6.0, corrected to this case's 60 r²SCAN+rVV10 points, proposed the structures. From 25 unlike places it found 2 sites and traced 6 paths between sites. Exchange with the surface's atoms isn't covered. Every energy here is DFT's, but which sites a saddle joins, and the stability of each point in other directions, rest on that corrected potential.", "left_out": "The energies have no zero-point or thermal part, and no spin–orbit coupling. The cell is neutral, and the surface has no defects but those named."}, "known_errors": ["Against 87 measured barriers on flat faces, mostly of metals, r²SCAN+rVV10's median error is 26% (0.08 eV), more often too high than too low, which misses our mark of 20%. Between cases that share an adatom or a substrate and differ by over 0.1 eV, it has the right order in 169 of 186 pairs, with a mean error of 47% of the mean difference. The measurements have errors too, and those of different laboratories sometimes differ severalfold. Only 9 of them aren't on metals (Ge(001), Si(001), TiO2(110), graphene), and there the median error is 31% (0.09 eV), or 26% in PBEsol.", "Against 26 measured adsorption energies of metal atoms, nearly all on metals, r²SCAN+rVV10's median error is 26% (0.53 eV; always guessing the measured median gives 15%), and it binds too strongly in 21. That misses our mark of 10%.", "A harder search from other starts, begun on another potential, was made for 19 random cases of this sort (4 slower ones, on the less symmetric faces above all, had not ended, and may do worse). It changed 1 of 18 barriers by over 0.03 eV (+0.12 eV), and 3 more had a value in only one of the searches. Rearranged structures are only met by chance, and it met one over 0.1 eV below the usual search's lowest in 4 of those cases. In one its lowest site was 0.1 eV (3%) lower.", "Thicker or wider slabs of this sort weren't tried with an adatom."], "meanings": "An adsorption energy is from the clean slab and the free atom, and is negative where the atom binds. A barrier for hopping is the highest saddle on the lowest route that was found from the adatom's lowest site to a copy of it, less that site's energy. A structure counts as rearranged, and not as a site, if an atom of the slab has left its place, or if the adatom lies over 2 Å below where it would touch the slab from above (by covalent radii).", "doubts": ["Some of these results are doubtful; see the notes after them."], "energies_eV": {"barrier for hopping, in the easiest direction": {"r²SCAN+rVV10": 0.312, "rev-vdW-DF2": 0.289, "RPBE": 0.266}, "barrier for hopping, in any other direction": {"r²SCAN+rVV10": 1.072, "rev-vdW-DF2": 0.831, "RPBE": 0.847}, "adsorption energy": {"r²SCAN+rVV10": -2.071, "rev-vdW-DF2": -1.506, "RPBE": -1.172}}, "agreement_between_methods": ["The barrier for hopping spans 0.046 eV among these 3 methods, or 16% of their mean size.", "The adsorption energy spans 0.899 eV among these 3 methods, or 57% of their mean size.", "They agree on the sign of each energy that more than one of them gives."], "rates_per_second": {"about": "At 25, 100, 250 and 400 °C, for crossing one copy of that saddle from the site that its barrier counts from, by transition-state theory with no tunnelling or recrossing. Every method takes r²SCAN+rVV10's prefactors, which treat the adatom alone, on a held slab, as a quantum harmonic oscillator. The prefactors haven't been checked against measurements, and an error of 0.1 eV in a barrier changes a rate 49-fold at 25 °C and 5.6-fold at 400 °C.", "hopping, in the easiest direction": {"prefactor": "2.3e12, 2.3e12, 2.3e12, 2.3e12 (from vibrations of 3.3, 3.4 and 4.8 THz at the site, and 3.8 and 6.0 THz across the saddle)", "r²SCAN+rVV10": "1.2e7, 1.4e8, 2.3e9, 1.1e10", "rev-vdW-DF2": "3.0e7, 2.9e8, 3.8e9, 1.6e10", "RPBE": "7.3e7, 5.9e8, 6.3e9, 2.4e10", "fastest_over_slowest": "6, 4.2, 2.8, 2.2"}, "hopping, in any other direction": {"prefactor": "3.6e12, 3.6e12, 3.6e12, 3.6e12 (from vibrations of 3.3, 3.4 and 4.8 THz at the site, and 3.1 and 4.8 THz across the saddle)", "r²SCAN+rVV10": "2.7e-6, 1.2e-2, 1.7e2, 3.4e4", "rev-vdW-DF2": "3.2e-2, 2.1e1, 3.5e4, 2.1e6", "RPBE": "1.7e-2, 1.3e1, 2.5e4, 1.6e6", "fastest_over_slowest": "1.2e4, 1.8e3, 2.1e2, 64"}}, "routes_in_r²SCAN+rVV10": {"barrier for hopping, in the easiest direction": "On the corrected potential the route has 2 moves, of 3.0 and 3.0 Å, and advances by (-5.1, 0.0) Å.", "barrier for hopping, in any other direction": "On the corrected potential the route has 4 moves, of 3.0, 4.7, 3.0 and 4.7 Å, and advances by (-5.1, 11.1) Å."}, "sites_and_saddles_in_r²SCAN+rVV10": {"lowest site": {"nearest_neighbours_A": "1 Si at 2.38, 1 Ni at 2.45, 1 Si at 2.47, 1 Ni at 2.75, 1 Si at 2.76", "height_over_the_clean_slab's_outermost_atom_A": 0.96, "most_displaced_atom_of_the_slab": "Si, by 0.91 Å, with its neighbours 1 Ni at 2.24, 1 Ni at 2.35, 1 Zn at 2.38, 1 Si at 2.48, 1 Ni at 2.52, 1 Ni at 2.56 Å", "adatom's_Bader_charge_e": 0.25, "adatom's_Hirshfeld_moment_muB": 0.0, "change_in_the_work_function_eV": -0.01, "atoms_around_the_adatom_A": "Zn 0.00 0.00 0.00; Si 0.25 -2.23 -0.79; Ni 1.08 1.96 -0.98; Si -2.27 0.48 -0.84; Ni 1.19 -0.50 -2.43; Si -0.45 1.14 -2.47; Ni -1.31 -1.11 -2.42; Si 2.78 0.55 -0.91; Ni -1.41 2.74 -1.01; Ni -1.46 -3.66 -0.97; Si 2.06 -2.71 -2.41"}, "saddle of the hop in the easiest direction": {"energy_over_the_lowest_site_eV": 0.312, "nearest_neighbours_A": "1 Si at 2.32, 1 Si at 2.33, 1 Ni at 2.86", "height_over_the_clean_slab's_outermost_atom_A": 1.39, "most_displaced_atom_of_the_slab": "Si, by 0.92 Å, with its neighbours 1 Ni at 2.25, 1 Ni at 2.31, 1 Zn at 2.33, 1 Ni at 2.42, 1 Si at 2.44, 1 Ni at 2.57 Å", "adatom's_Bader_charge_e": 0.17, "adatom's_Hirshfeld_moment_muB": 0.0, "change_in_the_work_function_eV": -0.15, "adatom's_rough_share_of_the_motion_along_the_path": 0.96, "atoms_around_the_adatom_A": "Zn 0.00 0.00 0.00; Si -1.20 -1.56 -1.24; Si 1.50 1.26 -1.26; Ni -0.17 0.13 -2.85; Ni -0.28 2.62 -1.38; Si 0.66 -2.07 -2.82; Ni 2.34 -0.46 -2.76; Si -1.77 1.75 -2.85; Ni -2.72 -0.48 -2.78; Ni 2.21 -2.96 -1.47; Ni -0.30 -3.77 -1.50; Si -3.68 1.17 -1.40"}, "saddle of the hop in another direction": {"energy_over_the_lowest_site_eV": 1.072, "nearest_neighbours_A": "1 Ni at 2.31, 1 Si at 2.42", "height_over_the_clean_slab's_outermost_atom_A": 1.94, "most_displaced_atom_of_the_slab": "Si, by 0.22 Å", "adatom's_Bader_charge_e": 0.19, "adatom's_Hirshfeld_moment_muB": 0.0, "change_in_the_work_function_eV": -0.34, "adatom's_rough_share_of_the_motion_along_the_path": 0.96, "atoms_around_the_adatom_A": "Zn 0.00 0.00 0.00; Ni 0.52 -1.08 -1.97; Si -0.46 1.46 -1.88; Ni -2.03 -0.16 -1.92; Ni 2.97 -0.18 -1.98; Si 1.42 0.69 -3.35; Si 2.35 -2.44 -1.98; Si -1.06 -1.13 -3.63; Si -0.25 -3.46 -1.97; Si -2.81 -2.40 -1.98"}}, "clean_surface": {"work_function_eV": {"r²SCAN+rVV10": 4.83, "rev-vdW-DF2": 4.97, "RPBE": 4.65}, "top_layer's_d_band_centre_from_the_Fermi_level_eV": {"r²SCAN+rVV10": {"Ni": -1.93}}}, "free_atom": {"moment_muB": {"r²SCAN+rVV10": 0.0, "rev-vdW-DF2": 0.0, "RPBE": 0.0}}, "notes_on_the_results": {"doubts": ["At the lowest site an atom far from the adatom has moved by 0.9 Å, so its energy probably depends on the cell's size.", "At the saddle of the hop in the easiest direction an atom far from the adatom has moved by 0.9 Å, so its energy probably depends on the cell's size."]}, "run_times": ["r²SCAN+rVV10 relaxation of a clean slab (80 atoms): 416 s on 16 vCPUs (AMD EPYC).", "search for sites and paths on the learned potential PET-OMat-S v1.0.0 (81 atoms): 929 s on 8 vCPUs (AMD EPYC).", "r²SCAN+rVV10 single points that steer the search in the DFT code, 11 runs (81 atoms): 9 to 17 s each on one H100.", "search for sites and paths on the learned potential PET-MAD-S v1.6.0, corrected to the DFT points so far, 4 runs (81 atoms): 225 to 631 s each on 8 vCPUs (AMD EPYC).", "r²SCAN+rVV10 points that settle a minimum, and its search for lower states, in the DFT code, 2 runs (81 atoms): 43 to 47 s each on one H100.", "r²SCAN+rVV10 points that settle a saddle, and its search for lower states, in the DFT code, 4 runs (81 atoms): 42 to 62 s each on one H100.", "r²SCAN+rVV10 single point of a clean slab, with the search for lower states, in the DFT code (80 atoms): 361 s on 16 vCPUs (AMD EPYC).", "r²SCAN+rVV10 states of a free atom in the DFT code (1 atoms): 29 s on 8 vCPUs (AMD EPYC).", "r²SCAN+rVV10 single points for the adatom's vibrations in the DFT code, 3 runs (81 atoms): 21 to 32 s each on one H100.", "rev-vdW-DF2 relaxation of a clean slab, 2 runs (80 atoms): 69 to 359 s each on 16 vCPUs (AMD EPYC).", "rev-vdW-DF2 single point of a clean slab, with the search for lower states, in the DFT code (80 atoms): 268 s on 16 vCPUs (AMD EPYC).", "rev-vdW-DF2 states of a free atom in the DFT code (1 atoms): 14 s on 8 vCPUs (AMD EPYC).", "rev-vdW-DF2 points that settle a minimum, and its search for lower states, in the DFT code (81 atoms): 35 s on one H100.", "rev-vdW-DF2 points that settle a saddle, and its search for lower states, in the DFT code, 2 runs (81 atoms): 35 to 41 s each on one H100.", "RPBE relaxation of a clean slab, 2 runs (80 atoms): 72 to 284 s each on 16 vCPUs (AMD EPYC).", "RPBE single point of a clean slab, with the search for lower states, in the DFT code (80 atoms): 242 s on 16 vCPUs (AMD EPYC).", "RPBE states of a free atom in the DFT code (1 atoms): 7 s on 8 vCPUs (AMD EPYC).", "RPBE points that settle a minimum, and its search for lower states, in the DFT code (81 atoms): 36 s on one H100.", "RPBE points that settle a saddle, and its search for lower states, in the DFT code, 2 runs (81 atoms): 39 s each on one H100."]}